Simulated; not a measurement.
{"formula": "Ra2YbPuO6", "space_group": "Fm-3m", "property": "electric field gradients and quadrupole couplings", "method": {"name": "r²SCAN+U (U = 1 eV on Pu)", "program": "dft", "known_error": "In our tests on 74 crystals, none a known magnet or with a U, 83 quadrupole couplings lay typically 10% from the measured ones, but small ones can be far off, and in four salts with nearly degenerate d orbitals Fe's Mössbauer splittings were mostly 1.6 to 3 times too large."}, "notes": ["The gradients are for atoms at rest. Vzz is the tensor's principal value of largest size. A coupling is the size of eQVzz/h, for the isotope's tabulated quadrupole moment Q (Stone, IAEA, INDC(NDS)-0833, 2021).", "Spin–orbit coupling is left out, which can move the gradients at and beside Yb and Pu. In our tests it moved some heavy elements' by next to nothing, and Bi's in Bi₂Se₃ by over half.", "We haven't compared a gradient at Ra with measurement, so the known error doesn't cover it.", "The remaining notes are on the crystal's structure and ground state.", "Nearly all the compounds of Ra from which the hull is built are copies of like elements' compounds, so a missing competing phase is likelier than usual.", "r²SCAN binds trivalent Yb too weakly, by about 0.6 eV for each Yb atom beyond its usual error, and divalent YbCl₂ by 0.4, in our tests against measurement. It also puts Yb's filled 4f levels too high, which narrows the gap of a compound of divalent Yb or closes it.", "Beside the open 4f shell of trivalent Ce, Eu or Yb, the gap in r²SCAN+U usually opens at the 4f levels, and was 4 to 8 times too narrow in our tests on five oxides.", "r²SCAN+U can choose the wrong magnetic order, or give one to a crystal that really has none."], "caution": "The crystal's structure or ground state is in some doubt; see the notes after the results.", "values": {"sites": {"Ra": {"Vzz_1e21_V_per_m2": 0.155, "asymmetry": 0.11}, "Yb": {"Vzz_1e21_V_per_m2": null}, "Pu": {"Vzz_1e21_V_per_m2": null}, "O": {"Vzz_1e21_V_per_m2": 1.81, "asymmetry": 0.04, "Vzz_axis": "along its bonds to Pu and Yb", "isotope": "17O", "quadrupole_coupling_size_MHz": 1.12, "highest_NQR_line_MHz": 0.336}}}, "structure": {"cell": {"a": 8.717}, "sites": [["Ra", "8c", 0.25, 0.25, 0.25], ["Yb", "4a", 0, 0, 0], ["Pu", "4b", 0.5, 0.5, 0.5], ["O", "24e", 0.2543, 0, 0]], "relaxed_in": "r²SCAN+U (U = 1 eV on Pu)", "starting_structure": "a guess, made by putting other elements into another crystal's structure, with its cell estimated from like compounds, by learned potentials and a fit to DFT's volumes"}, "ground_state": {"method": "r²SCAN+U", "program": "dft", "energy_above_hull_meV_per_atom": 0, "magnetic_order": "antiferromagnetic"}, "notes_on_the_results": {"notes": ["In 10²¹ V/m², Vzz comes out as −4.02 (asymmetry 0.35) at Yb and +2.14 (asymmetry 0.41) at Pu. That isn't given as a value, since the f shell may be partly filled, and this calculation can't be relied on for which of its orbitals are filled.", "Among the atoms of O, Vzz lies along 3 different directions.", "By Löwdin's projections, O's p orbital along the axis of Vzz holds 1.57 electrons, and the two across it 1.65 each on average. These counts move charge from anions to cations, so they compare only between sites with like neighbours, and to about 0.03 electron. In our tests an imbalance of under 0.2 electron followed the gradient poorly.", "The gradients are those of the magnetic state, whose order, uneven filling of the orbitals or slight distortion can give a site a gradient or an asymmetry that the structure's symmetry forbids. Where it makes a site's atoms differ, the largest is given. Vzz runs from +1.44 to +1.81 at O. An NQR line leaves out the hyperfine field of that order, which would split it.", "The remaining notes are on the crystal's structure and ground state.", "The ground state's moments on plutonium are the spins alone, without the orbital moments that spin–orbit coupling brings. The real moments on plutonium, and their order, may be quite different, or they may vanish.", "The electrons with a U may settle in several states, and this is the lowest that a search found in this cell."]}, "run_times": {"this_property": ["r²SCAN+U single point with electric field gradients (20 atoms, 256 k-points, spin-polarised): 2.1 min on 16 vCPUs (Intel Xeon).", "r²SCAN+U single point (20 atoms, 256 k-points, spin-polarised): 90 s on 16 vCPUs (AMD EPYC).", "Together these used 58 vCPU-minutes."]}}